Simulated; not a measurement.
{"formula": "FeRh5", "space_group": "C2/m", "property": "altermagnetism and spin splitting", "method": {"name": "r²SCAN", "program": "dft", "known_error": "Its classing of a given order agreed with a second analysis for all 137 antiferromagnets in our tests, so it is as sure as the calculated order and structure."}, "notes": ["The remaining notes are on the crystal's structure and ground state.", "r²SCAN puts the magnetic metals Cr, Fe and Co too low in energy beside many of their compounds, so one that has been made can seem unstable, most of all where that element is among its competing phases.", "r²SCAN can give a metal moments that are too large, or that the real one lacks, and can choose the wrong order."], "structure": {"cell": {"a": 13.824, "b": 2.695, "c": 4.609, "beta": 108.7}, "sites": [["Fe", "2a", 0, 0, 0], ["Rh", "2d", 0, 0.5, 0.5], ["Rh", "4i", 0.1656, 0, 0.5028], ["Rh", "4i", 0.337, 0, 0.9976]], "relaxed_in": "r²SCAN", "starting_structure": "a calculated one from the Alexandria database"}, "values": {"is_altermagnet": false, "largest_spin_moment_within_a_sphere_μB": 3.33}, "ground_state": {"method": "r²SCAN", "program": "dft", "energy_above_hull_meV_per_atom": 22, "magnetic_order": "antiferromagnetic"}, "notes_on_the_results": {"notes": ["In the calculated order, spins are parallel out to 2.69 Å, and opposed in all of the Fe–Fe pairs at 4.61 Å and in all at 5.34 Å. The real crystal's pattern can be another.", "It isn't an altermagnet, since a translation takes one spin's atoms to the other's, which makes the two spins' bands the same at every k-point. None of the orders that were searched is one."]}}